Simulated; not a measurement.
{"formula": "Mg2Cr3O8", "space_group": "P6_3mc", "property": "band gap", "method": {"name": "HSE06, without phonons or spin–orbit coupling", "program": "dft", "known_error": "In our tests on 44 magnetic insulators of 3d metals, HSE06 missed the measured gap, mostly an edge of absorption, by 0.7 eV on average, and was usually too wide."}, "notes": ["The least direct gap is taken within one spin.", "HSE06's band edges were sought on its k-mesh, at points where the ground state's bands lie at or near their edges, and where its own levels pointed to a narrower gap. So a place that symmetry doesn't fix is usually taken from those bands, and is only rough.", "HSE06 can hold up moments and open a false gap in a compound that is really a metal, as many with one d electron or a mixed valence are.", "Coordinates of k are in the reciprocal axes of the conventional cell.", "The remaining notes are on the crystal's structure and ground state.", "r²SCAN+U can choose the wrong magnetic order, or give one to a crystal that really has none."], "structure": {"cell": {"a": 5.783, "c": 9.323}, "sites": [["Mg", "2b", "1/3", "2/3", 0], ["Mg", "2b", "1/3", "2/3", 0.402], ["Cr", "6c", 0.163, 0.837, 0.6787], ["O", "2a", 0, 0, 0.069], ["O", "2b", "1/3", "2/3", 0.7903], ["O", "6c", 0.1631, 0.8369, 0.273], ["O", "6c", 0.4805, 0.5195, 0.5595]], "relaxed_in": "r²SCAN+U (U = 1 eV on Cr)", "starting_structure": "a calculated one from the Materials Project"}, "values": {"band_gap_eV": 2.06, "gap_type": "indirect", "valence_top_at": "M", "conduction_bottom_at": "K", "least_direct_gap_eV": 2.15, "least_direct_gap_at": "near k = (0.37, 0.19, 0)", "sizes_of_the_largest_moments_within_atomic_spheres_μB": {"Cr": 1.76, "O": 0.14}}, "ground_state": {"method": "r²SCAN+U", "program": "dft", "energy_above_hull_meV_per_atom": 72, "band_gap_eV": 0.58, "magnetic_order": "ferromagnetic"}, "notes_on_the_results": {"notes": ["Both edges belong to the majority spin."]}, "run_times": {"this_property": ["HSE06 single point with band energies (26 atoms, 48 k-points, bands at 6 k-points, spin-polarised): 2.0 min on 16 vCPUs (AMD EPYC)."]}}